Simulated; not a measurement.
{"formula": "KNaSmTaO5", "space_group": "P4/nmm", "property": "large polarons", "method": {"name": "r²SCAN, by Fröhlich's model and Feynman's solution of it, from the band masses, the Born charges and the vibrations at Γ", "program": "our DFT code", "known_error": "In our tests on six simple semiconductors and halides, the electrons' coupling lay within 20% of the value that follows from measurements in five (listed by Devreese, arXiv:cond-mat/0004497) and was half of it in CuCl (whose measured phonon we took from memory), and holes, edges of d or f bands and compounds of Pb, Bi or Po weren't tested; none of those tests used our PAW files with 4f in the core."}, "notes": ["Spin–orbit coupling is left out. Where an edge is made of the levels of Ta, other than s levels, it can change that carrier's mass severalfold, and the other values change with the mass.", "With 4f held in the core, the band edges are those of the other electrons, and the real crystal may have a 4f level between them.", "Masses are in electron masses, at the polar phonons' energy from each band edge, and α is the Fröhlich coupling. The model leaves out short-range forces, which can trap a carrier whatever its α.", "The remaining notes are on the crystal's structure and ground state.", "Sm is calculated as trivalent, with its 4f electrons held in the core, so their moment and levels are left out. Its PAW file is pslibrary's, regenerated with an added f projector that was set by agreement with VASP.", "Sm's empty 4f level may really lie below the conduction band, and narrow the gap.", "The gap in r²SCAN is usually too narrow, unless a real 4f level lies inside it.", "The ground state's values with spin–orbit coupling are our DFT code's without it, plus the changes that VASP finds in r²SCAN, since our DFT code can't add it with our PAW files that hold 4f electrons in the core."], "caution": "Some of these results are doubtful; see the notes after them.", "structure": {"origin_choice": 2, "cell": {"a": 5.691, "c": 8.226}, "sites": [["K", "2a", 0.75, 0.25, 0], ["Na", "2c", 0.25, 0.25, 0.2411], ["Sm", "2b", 0.75, 0.25, 0.5], ["Ta", "2c", 0.25, 0.25, 0.7407], ["O", "2c", 0.25, 0.25, 0.9649], ["O", "8j", 0.0187, 0.0187, 0.6693]], "relaxed_in": "r²SCAN", "starting_structure": "a calculated one from the Materials Project"}, "values": {"electron_frohlich_coupling": 3.8, "electron_polaron_binding_meV": 201, "electron_polaron_mass_m_e": 2.2, "hole_frohlich_coupling": 6.09, "hole_polaron_binding_meV": null, "hole_polaron_mass_m_e": null, "mean_longitudinal_polar_phonon_meV": 51}, "ground_state": {"method": "r²SCAN", "program": "our DFT code", "energy_above_hull_meV_per_atom": 0, "magnetic_order_without_4f_moments": "none"}, "notes_on_the_results": {"notes": ["ε∞ is 3.26 and ε₀ is 12.4, and 1/ε∞ − 1/ε₀, as a mean over directions, is 0.226. The longitudinal polar modes that screen most lie between 20 and 94 meV. One mean stands for them only roughly.", "Electrons, at Z: the conductivity mass is 0.91, and α uses ⟨√m⟩² = 0.94. Summed over the polar modes, α is 3.80, and with a mean phonon of 50 meV the length √(ħ/2mω) is 9.0 Å. The polaron is bound by 201 meV, and its mass is 2.2.", "Holes, at Γ: the conductivity mass is 1.7, and α uses ⟨√m⟩² = 2.2. Summed over the polar modes, α is 6.09, and with a mean phonon of 48 meV the length √(ħ/2mω) is 6.0 Å. The polaron is bound by 326 meV, and its mass is 91. With the band's anisotropy, the coupling is taken to add to the polaron's mass as α = 8.76 would in a round band. By direction and band, the masses run from about 1.0 to 29 or more, so one mass stands for them only roughly. The polaron's binding and mass count as no value, since so strongly coupled a carrier may well trap itself and hop, which a large polaron's model doesn't describe."]}, "run_times": {"this_property": ["Our DFT code, r²SCAN DFPT Γ-point phonons, permittivity and Born charges with their ground state (18 atoms, 36 k-points): 3.5 min on 16 vCPUs (AMD EPYC).", "Our DFT code, r²SCAN single point with band energies, 2 runs (18 atoms, 36 k-points, bands at 49 k-points): 7 to 9 s each on 16 vCPUs (AMD EPYC).", "Together these used 61 vCPU-minutes."]}}